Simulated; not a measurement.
{"formula": "CoInTeO6", "space_group": "P312", "property": "phonon spectrum", "method": {"name": "harmonic phonons by finite displacements in r²SCAN+U", "program": "The DFT code for the forces and phonopy 4.13 for the interpolation, with our own scripts for the force constants and sums", "known_error": "In our tests of r²SCAN on insulators without moments, the highest optical frequency at Γ, without any longitudinal shift, was typically 1.3% from the measured one (91 crystals) and the entropy at 298 K 1.2% (62), with nine in ten within about 6 and 4%, but one soft polar mode was 30% too low."}, "notes": ["The force constants are from frozen waves at 4 distinct wavevectors, on a superlattice that is at least 9 Å across.", "The LO–TO splitting is from Born charges and ε∞ found by perturbation theory with r²SCAN+U.", "The optical frequencies at Γ are without the shift of the longitudinal modes.", "On a superlattice under 10 Å across the displacements may be off by 5% or more, since it has few of the long waves on which they rest.", "The sums over the modes are given whether or not the crystal survives to each temperature, and leave out anharmonicity and thermal expansion.", "An instability between the calculated wavevectors could be missed, as could a weak one to a uniform strain.", "The Debye temperature is that of a Debye spectrum with the same mean frequency, and can lie far from the usual one, which rests on the sound waves.", "The dispersion's lines are in the reciprocal axes of the conventional cell, and run from Γ up to the wave that doubles the primitive cell. A point with * is interpolated, which is least sure for the lowest branches, and can make a real mode imaginary. At ζ = 0 the longitudinal modes have their shift for that direction. On a superlattice under 10 Å across, a low mode with * can be off by half or more, as one was in our test of HfVGe.", "The values leave out spin–orbit coupling.", "The remaining notes are on the crystal's structure and ground state.", "In a compound of low-spin Fe, Co or Ni without moments, the gap in r²SCAN+U can be too wide as well as too narrow."], "values": {"has_imaginary_modes": false, "highest_frequency_cm-1": 758, "optical_frequencies_at_gamma_cm-1": [158, 184, 184, 224, 288, 288, 332, 342, 342, 397, 397, 411, 533, 533, 561, 561, 571, 611, 640, 640, 644, 692, 692, 734], "highest_longitudinal_frequency_at_gamma_cm-1": 742, "frequencies_at_zone_boundary_cm-1": {"L": [91, 135, 139, 151, 181, 208, 234, 266, 267, 322, 329, 331, 361, 409, 421, 544, 545, 550, 552, 582, 631, 639, 646, 668, 695, 721, 743], "A": [107, 107, 143, 143, 161, 205, 245, 245, 248, 346, 357, 357, 383, 402, 402, 539, 539, 558, 558, 592, 600, 607, 607, 714, 714, 728, 747], "M": [113, 128, 139, 151, 157, 176, 227, 278, 286, 328, 329, 350, 367, 390, 410, 538, 547, 558, 564, 574, 618, 643, 654, 676, 710, 719, 744]}, "dispersion_cm-1": {"(ζ, 0, 0)": {"ζ = 0": [0, 0, 0, 158, 184, 198, 224, 288, 292, 332, 342, 360, 397, 398, 411, 533, 559, 561, 571, 610, 611, 640, 644, 660, 692, 734, 741], "ζ = 1/4*": [69, 76, 131, 153, 170, 185, 212, 284, 287, 322, 356, 360, 374, 392, 410, 536, 557, 558, 565, 586, 628, 633, 648, 668, 703, 725, 744], "ζ = 1/2": [113, 128, 139, 151, 157, 176, 227, 278, 286, 328, 329, 350, 367, 390, 410, 538, 547, 558, 564, 574, 618, 643, 654, 676, 710, 719, 744]}, "(ζ, ζ, 0)": {"ζ = 0": [0, 0, 0, 158, 184, 198, 224, 288, 292, 332, 342, 360, 397, 398, 411, 533, 559, 561, 571, 610, 611, 640, 644, 660, 692, 734, 741], "ζ = 1/3*": [120, 134, 144, 154, 160, 171, 238, 257, 273, 343, 345, 357, 363, 372, 410, 532, 538, 557, 564, 577, 614, 644, 656, 682, 712, 718, 743], "ζ = 1/2": [113, 128, 139, 151, 157, 176, 227, 278, 286, 328, 329, 350, 367, 390, 410, 538, 547, 558, 564, 574, 618, 643, 654, 676, 710, 719, 744]}, "(0, 0, ζ)": {"ζ = 0": [0, 0, 0, 184, 184, 211, 231, 288, 288, 337, 342, 342, 397, 397, 411, 533, 533, 561, 561, 578, 611, 640, 640, 692, 692, 734, 742], "ζ = 1/4*": [63, 64, 102, 169, 171, 215, 240, 264, 264, 338, 346, 360, 389, 400, 408, 532, 544, 550, 565, 583, 607, 618, 624, 704, 707, 731, 745], "ζ = 1/2": [107, 107, 143, 143, 161, 205, 245, 245, 248, 346, 357, 357, 383, 402, 402, 539, 539, 558, 558, 592, 600, 607, 607, 714, 714, 728, 747]}}, "density_of_states": {"bin_width_cm-1": 40, "percent_of_modes": [0, 1, 5, 9, 7, 5, 5, 4, 9, 7, 5, 0, 0, 13, 5, 7, 7, 6, 6]}, "mean_frequency_cm-1": 421, "mean_frequency_by_element_cm-1": {"Co": 357, "In": 162, "Te": 263, "O": 501}, "debye_temperature_of_the_mean_frequency_K": 807, "widest_gap_cm-1": 102, "branch_groups": [{"branches": 9, "range_cm-1": [0, 294], "kinetic_energy_percent": {"O": 33, "In": 32, "Te": 23, "Co": 12}}, {"branches": 6, "range_cm-1": [301, 427], "kinetic_energy_percent": {"O": 69, "Co": 19}}, {"branches": 12, "range_cm-1": [529, 758], "kinetic_energy_percent": {"O": 91}}], "zero_point_energy_meV_per_atom": 78.2, "vibrational_free_energy_meV_per_atom": {"50 K": 78, "100 K": 77, "200 K": 71, "298 K": 58, "600 K": -15, "1000 K": -166}, "vibrational_entropy_J_per_K_mol_atoms": {"50 K": 0.7, "100 K": 3.2, "200 K": 9.6, "298 K": 15.7, "600 K": 29.9, "1000 K": 41.9}, "isochoric_heat_capacity_J_per_K_mol_atoms": {"50 K": 1.8, "100 K": 5.9, "200 K": 13.0, "298 K": 17.5, "600 K": 22.6, "1000 K": 24.0}, "isochoric_specific_heat_at_298_K_J_per_g_K": 0.397, "mean_on_site_force_constant_N_per_m": {"Co": 531, "In": 213, "Te": 741, "O": 266}, "rms_displacement_along_one_axis_at_298_K_Å": {"Co": 0.053, "In": 0.061, "Te": 0.05, "O": 0.07}, "rms_displacement_along_one_axis_at_0_K_Å": {"Co": 0.033, "In": 0.032, "Te": 0.027, "O": 0.051}, "rms_displacement_by_axis_at_298_K_Å": {"Co": {"c": 0.059, "perpendicular to c": 0.049}, "In": {"c": 0.058, "perpendicular to c": 0.062}, "Te": {"c": 0.056, "perpendicular to c": 0.048}, "O": {"c": 0.074, "perpendicular to c": 0.068}}}, "structure": {"cell": {"a": 4.982, "c": 4.623}, "sites": [["Co", "1a", 0, 0, 0], ["In", "1d", "1/3", "2/3", 0.5], ["Te", "1e", "2/3", "1/3", 0], ["O", "6l", 0.3301, 0.0239, 0.7729]], "relaxed_in": "r²SCAN+U (U = 2.3 eV on Co)", "starting_structure": "a guess, made by putting other elements into another crystal's structure, and relaxing or resizing it with learned potentials"}, "ground_state": {"method": "r²SCAN+U", "program": "dft", "energy_above_hull_meV_per_atom": 0, "magnetic_order": "none"}, "notes_on_the_results": {"notes": ["The zone's boundary is listed only where a wave doubles the cell. The softest mode there has 58% of its kinetic energy on In and 26% on Te. In moves furthest."]}, "run_times": {"this_property": ["r²SCAN+U single point, 13 runs (9 atoms, 288 k-points): 22 to 33 s each on 4 vCPUs (AMD EPYC), summing to 5.5 min.", "r²SCAN+U single point, 34 runs (18 atoms, 144 k-points): 11 to 55 s each on 16 vCPUs, summing to 9.6 min.", "r²SCAN+U DFPT permittivity and Born charges with their ground state (9 atoms, 150 k-points, further k-points of its own for the field's response): 19 s on 16 vCPUs (AMD EPYC).", "phonopy, phonon spectrum and thermal properties from given force constants (9 atoms): 4 s on 4 vCPUs (AMD EPYC).", "phonopy, phonon density of states from given force constants (9 atoms): 2 s on 4 vCPUs (AMD EPYC).", "phonopy, phonon dispersion from given force constants (9 atoms): 1 s on 4 vCPUs (AMD EPYC).", "Together these used 3.0 vCPU-hours."]}}